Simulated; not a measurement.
{"capacitor": "A film of polar (Pca2₁) ZrO₂ (001), 8 cation planes thick, at the polar bulk's lattice, on Ti-ended TiN(111) and under W(110)", "model": "It's a periodic stack at 0 K, which starts as one domain with abrupt, coherent interfaces, though the search may move their outermost anions. The two electrodes' slabs touch across the cell's boundary, which shorts the capacitor. The cell's area is 80.0 Å², each plane has 6 of the film's cations, and the electrodes are strained onto it. Unless a change is named, the film starts stoichiometric, with each face ending in half of a plane of O, one for each outermost cation. Polarisation is counted from the cubic fluorite's, with every O kept between its two planes of cations.", "method": "Plane-wave PAW DFT in VASP 6.6.1 at 520 eV, with 2 irreducible k-points, Gaussian smearing of 0.15 eV and no spin. For each face the learned potential PET-MAD proposed structures, from a basin-hopping search of the registry and the outermost atoms' places, at one orientation of the electrode. Where it found several low ones, they were ranked by three DFT steps each, in a film of 6 cation planes whose middle was held as in the bulk. PET-MAD alone chose the two electrodes' registry on each other. The whole stack's atoms and its third cell vector were then relaxed in r²SCAN+rVV10, with PET-MAD proposing the steps. Every other method is a single point on that structure. A barrier is the distance from the Fermi level to the film's band edge, extrapolated to its outermost cations along the straight line of the electrostatic potential at its middle's atoms, whose slope is the field. In a polar (001) fluorite that line is fitted with a tail from each face, which falls to 31% a plane, so its field is the one that the middle would have without the faces' distortions. r²SCAN+rVV10's edges are those of a crystal that repeats the film's middle, on a Γ-centred mesh and without spin–orbit coupling. Each other method's edges are those, moved by its difference from r²SCAN+rVV10 in the bulk. r²SCAN+rVV10, PBEsol, LDA and RPBE, whose gaps are too small, are each self-consistent in the whole stack, as is TASK, whose gap is wider. The values with HSE06's edges keep r²SCAN+rVV10's potential and Fermi level in the stack. The polarisation is the Berry phase of the crystal that repeats the middle, and the displacement field adds the electrons' response to the film's field, by PBEsol's optical permittivity. A layer's offset is null where it lacks a fifth or more of the bulk's anions. A contact is a pair within 1.2 times the sum of its covalent radii, and isn't a bond where anions lie between two metals.", "known_errors": "These ideal interfaces miss our marks against measured ones, which are rough, oxidised and full of defects. Our 52 barriers with HSE06's edges are a mean of 0.6 eV (28%) off, counting three that we couldn't calculate as wholly wrong, and their changes between electrodes 0.47 eV (94%), with 71% of signs right. In GaN the Fermi level always came out too near the valence band, by up to 1.2 eV. In our own tests, HSE06 in the whole stack differed from its edges alone by a mean of 0.15 eV, and by up to 0.7 (25%). An electrode twice as thick moved two stacks' barriers by up to 0.07 eV (3%), and Quantum ESPRESSO matched VASP's PBEsol barriers to a mean of 0.01 eV (under 1%). The barriers' changes on switching also miss our mark. Eight are a mean of 0.7 eV (130%) from measured ones, which is worse than guessing no change. SrRuO₃'s screening length on BaTiO₃ is 2.1 and 3.4 times two measured ones. An electrode twice as thick moved two stacks' changes by 0.05 eV (14 and 10%). The four built-in voltages that we checked against measurements were a mean of 1.3 V (about 190%) off, and two had the wrong sign. These energies have no measured values to be checked against. Faces of nearly the same energy can have very different barriers, and the search can miss a lower one. Between HfO₂, Hf₀.₅Zr₀.₅O₂ and ZrO₂ on one electrode, beyond the usual shift between those films, 30% of the barriers differed by over 0.25 eV (14% of their mean), and the worst by 2.5 eV, which can reverse the change on switching. So such a difference may come from the face that was found, and not from the film or electrode.", "numerical_checks": {"polarised_upwards": "The relaxation took 11 DFT points, and left a largest force of 0.023 eV/Å. With the faces' tails fitted, r²SCAN+rVV10's voltage across the film, as the top's barrier less the bottom's, is 1.02 V, where a plain line gives 0.76. A single point with spin ended with moments of up to 0.34 µB, on Ti, and an energy 0.081 eV a cell lower. A finer k-mesh moves PBEsol's barriers by up to 0.023 eV (0.6% of its gap), and the voltage across the film from 0.905 to 0.925 V (by 2%). Spin moves r²SCAN+rVV10's barriers by up to 0.018 eV (0.4% of its gap), and the voltage across the film from 1.023 to 1.027 V (by 0%).", "polarised_downwards": "The relaxation took 40 DFT points, and left a largest force of 0.028 eV/Å. With the faces' tails fitted, r²SCAN+rVV10's voltage across the film, as the top's barrier less the bottom's, is 0.90 V, where a plain line gives 0.94. A single point with spin ended with no moment over 0.05 µB. A finer k-mesh moves PBEsol's barriers by up to 0.005 eV (0.1% of its gap), and the voltage across the film from 0.731 to 0.726 V (by 1%)."}, "the_film's_bulk": {"lattice": "stress-free", "atoms_in_its_cell": 12, "that_cell's_r²SCAN+rVV10_edges_A": [5.269, 5.059, 5.081], "angles_deg": [90.0, 90.0, 90.0], "gaps_eV": {"r²SCAN+rVV10": 4.39, "PBEsol": 3.83, "LDA": 3.79, "RPBE": 3.93, "TASK": 5.1, "HSE06": 5.53}, "the_polar_phase's_r²SCAN+rVV10_polarisation_across_the_film_uC_per_cm2": 54.3, "its_PBEsol_optical_permittivity": 5.43}, "the_bottom_electrode": {"crystal": "rock-salt TiN", "face": "Ti-ended TiN(111)", "r²SCAN+rVV10_bulk_a_b_c_A": [4.222, 4.222, 4.222], "principal_strains_to_fit_the_film_percent": [1.9, 1.7], "atomic_planes": 7, "atoms_in_its_first_plane": {"Ti": 10}}, "the_top_electrode": {"crystal": "bcc W", "face": "W(110)", "r²SCAN+rVV10_bulk_a_b_c_A": [3.153, 3.153, 3.153], "principal_strains_to_fit_the_film_percent": [2.6, 0.8], "atomic_planes": 5, "atoms_in_its_first_plane": {"W": 11}}, "on_switching": {"about": "Each polarity has its own lowest interfaces, so these include any change in their bonding or registry, which a real electrode may not follow. The effective screening length is ε₀ times the barrier's change over the displacement field's, and is negative where that bonding outweighs the imperfect screening.", "the_bottom_electrode": {"electron_barrier_with_the_polarisation_pointing_away_less_towards_it_eV": {"r²SCAN+rVV10": 0.36, "PBEsol": 0.26, "LDA": 0.25, "RPBE": 0.28, "TASK": 0.47, "the_methods_agree_in_sign": "yes", "PBEsol_on_a_finer_k-mesh": 0.26, "r²SCAN+rVV10_with_spin": 0.37}, "r²SCAN+rVV10_effective_screening_length_A": 0.03}, "the_top_electrode": {"electron_barrier_with_the_polarisation_pointing_away_less_towards_it_eV": {"r²SCAN+rVV10": -0.48, "PBEsol": -0.44, "LDA": -0.43, "RPBE": -0.45, "TASK": -0.55, "the_methods_agree_in_sign": "yes", "PBEsol_on_a_finer_k-mesh": -0.46, "r²SCAN+rVV10_with_spin": -0.5}, "r²SCAN+rVV10_effective_screening_length_A": -0.04}, "built-in_voltage_as_the_top's_electron_barrier_less_the_bottom's_interpolated_to_no_displacement_field_V": {"r²SCAN+rVV10": 0.95, "PBEsol": 0.8, "LDA": 0.77, "RPBE": 0.83, "TASK": 1.12, "the_methods_agree_in_sign": "yes"}, "mean_of_the_two_electron_barriers_upwards_less_downwards_eV": {"r²SCAN+rVV10": 0.42, "PBEsol": 0.35, "LDA": 0.34, "RPBE": 0.37, "TASK": 0.51, "the_methods_agree_in_sign": "yes"}, "energy_polarised_upwards_less_downwards_J_per_m2": {"r²SCAN+rVV10": -0.76, "PBEsol": -0.62, "LDA": -0.56, "RPBE": -0.74, "the_methods_agree_in_sign": "yes", "PBEsol_on_a_finer_k-mesh": -0.63, "r²SCAN+rVV10_with_spin": -0.78}, "r²SCAN+rVV10_voltage_on_the_top_electrode_that_would_make_both_equally_stable_to_first_order_V": 0.72}, "polarised_upwards": {"outcome": "It stays polar, with 117% of the bulk's polarisation across its middle.", "between_the_outermost_cation_planes_A": 17.64, "barriers_at_the_bottom_and_top_eV": {"HSE06's edges on r²SCAN+rVV10's line-up": {"for_electrons": [1.32, 2.34], "for_holes": [4.26, 3.24]}, "r²SCAN+rVV10": {"for_electrons": [0.91, 1.93], "for_holes": [3.53, 2.51]}, "PBEsol": {"for_electrons": [0.75, 1.65], "for_holes": [3.12, 2.22]}, "LDA": {"for_electrons": [0.72, 1.61], "for_holes": [3.11, 2.23]}, "RPBE": {"for_electrons": [0.78, 1.72], "for_holes": [3.19, 2.25]}, "TASK": {"for_electrons": [1.1, 2.26], "for_holes": [4.05, 2.88]}, "PBEsol_on_a_finer_k-mesh": {"for_electrons": [0.75, 1.68], "for_holes": [3.12, 2.19]}, "r²SCAN+rVV10_with_spin": {"for_electrons": [0.92, 1.95], "for_holes": [3.52, 2.49]}}, "upward_field_in_the_film_MV_per_cm": {"r²SCAN+rVV10": 5.8, "PBEsol": 5.1, "LDA": 5.0, "RPBE": 5.3, "TASK": 6.6}, "r²SCAN+rVV10_in_the_middle": {"upward_polarisation_of_its_structure_at_no_field_uC_per_cm2": 63.4, "upward_displacement_field_uC_per_cm2": 66.2, "strain_across_the_film_percent": -0.5}, "r²SCAN+rVV10_cation_planes_from_the_bottom": {"height_A": [0.0, 2.5, 5.04, 7.57, 10.1, 12.63, 15.15, 17.64], "cations'_offset_above_their_layer's_anions_A": [null, 0.32, 0.33, 0.33, 0.34, 0.34, 0.34, null], "that_offset_in_the_bulk_A": [0.29, 0.29, 0.29, 0.29, 0.29, 0.29, 0.29, 0.29], "states_at_the_Fermi_level_per_eV_and_cation": [0.19, 0.011, 0.00087, 7.5e-05, 5.3e-05, 0.00055, 0.0074, 0.19], "cations'_mean_Bader_charge_e": [2.26, 2.67, 2.68, 2.68, 2.68, 2.68, 2.67, 2.27]}, "r²SCAN+rVV10_interfaces": {"bottom": {"outermost_cations_to_the_electrode's_first_plane_A": 2.83, "that_plane's_buckling_A": 0.14, "outermost_non-metals'_heights_beyond_those_cations_A": {"O": [1.5, 1.55, 1.58, 1.58, 1.66, 1.7]}, "contacts_from_the_film_to_the_electrode": [{"pair": "O–Ti", "per_nm2": 22.5, "shortest_and_mean_A": [2.09, 2.14]}, {"pair": "Zr–Ti", "per_nm2": 25.0, "shortest_and_mean_A": [2.95, 3.47]}], "Bader_charge_of_the_electrode's_nearer_half_e_per_nm2": 6.09, "outermost_non-metals'_mean_Bader_charges_e": {"O": -1.41}, "search": "PET-MAD relaxed 192 structures, and DFT tried 4. In J/m² over the chosen one they had 0.03, 0.00, 0.02, 0.06 in r²SCAN+rVV10, roughly, and -0.03, 0.00, 0.00, 0.08 on PET-MAD."}, "top": {"outermost_cations_to_the_electrode's_first_plane_A": 2.54, "that_plane's_buckling_A": 0.33, "outermost_non-metals'_heights_beyond_those_cations_A": {"O": [0.29, 0.33, 0.4, 0.45, 0.5, 0.88]}, "contacts_from_the_film_to_the_electrode": [{"pair": "O–W", "per_nm2": 8.8, "shortest_and_mean_A": [2.02, 2.09]}, {"pair": "Zr–W", "per_nm2": 28.8, "shortest_and_mean_A": [2.82, 3.24]}], "Bader_charge_of_the_electrode's_nearer_half_e_per_nm2": -0.18, "outermost_non-metals'_mean_Bader_charges_e": {"O": -1.27}, "search": "PET-MAD relaxed 192 structures, and DFT tried 4. In J/m² over the chosen one they had 0.00, 0.00, 0.11, 0.10 in r²SCAN+rVV10, roughly, and 0.00, 0.08, 0.10, 0.11 on PET-MAD."}}, "r²SCAN+rVV10_structure": {"formula": "O96Zr48W55Ti40N30", "cell_A": [[5.269, 0.0, 0.0], [0.0, 15.177, 0.0], [2.352, 4.709, 41.17]], "only_these_atoms_are_printed": "those from 0.7 Å inside the outermost cations' planes to 3.7 Å outside", "atoms_x_y_z_A": "Ti 0.67 4.45 -2.90; Ti 3.36 2.93 -2.89; Ti 3.22 5.98 -2.84; Ti 0.67 10.46 -2.84; Ti 3.32 12.08 -2.84; Ti 3.19 8.99 -2.82; Ti 0.62 1.47 -2.82; Ti 0.56 7.47 -2.80; Ti 0.68 13.57 -2.77; Ti 3.33 15.10 -2.76; O 1.58 3.00 -1.70; O 4.20 4.46 -1.66; O 4.00 7.46 -1.58; O 1.44 5.96 -1.58; O 4.14 1.51 -1.55; O 1.41 8.91 -1.50; Zr 5.13 0.01 -0.03; Zr 2.51 7.65 -0.03; Zr 5.21 10.13 -0.01; Zr 2.52 12.71 0.01; Zr 2.60 2.53 0.03; Zr 5.22 5.11 0.03; O 3.50 11.07 0.68; Zr 2.83 5.16 17.61; Zr 0.07 2.52 17.62; Zr 2.76 15.11 17.62; Zr 0.21 7.73 17.64; Zr 0.14 12.83 17.67; Zr 2.88 9.90 17.70; O 2.18 7.08 17.93; O 4.83 5.82 17.97; O 0.80 0.65 18.04; O 3.39 1.81 18.10; O 4.20 11.33 18.15; O 1.54 11.42 18.53; W 2.19 7.31 20.03; W 4.97 5.81 20.05; W 0.78 0.35 20.05; W 3.26 1.79 20.11; W 1.39 12.80 20.19; W 4.14 11.42 20.20; W 1.59 10.02 20.20; W 4.52 8.66 20.22; W 3.72 14.17 20.23; W 2.66 4.49 20.35; W 0.32 3.15 20.36"}}, "polarised_downwards": {"outcome": "It stays polar, with 78% of the bulk's polarisation across its middle.", "between_the_outermost_cation_planes_A": 17.65, "barriers_at_the_bottom_and_top_eV": {"HSE06's edges on r²SCAN+rVV10's line-up": {"for_electrons": [0.95, 1.85], "for_holes": [4.62, 3.72]}, "r²SCAN+rVV10": {"for_electrons": [0.55, 1.44], "for_holes": [3.89, 2.99]}, "PBEsol": {"for_electrons": [0.49, 1.22], "for_holes": [3.39, 2.65]}, "LDA": {"for_electrons": [0.48, 1.18], "for_holes": [3.36, 2.66]}, "RPBE": {"for_electrons": [0.5, 1.26], "for_holes": [3.48, 2.71]}, "TASK": {"for_electrons": [0.63, 1.72], "for_holes": [4.52, 3.43]}, "PBEsol_on_a_finer_k-mesh": {"for_electrons": [0.49, 1.22], "for_holes": [3.38, 2.65]}}, "upward_field_in_the_film_MV_per_cm": {"r²SCAN+rVV10": 5.1, "PBEsol": 4.1, "LDA": 4.0, "RPBE": 4.3, "TASK": 6.2}, "r²SCAN+rVV10_in_the_middle": {"upward_polarisation_of_its_structure_at_no_field_uC_per_cm2": -42.5, "upward_displacement_field_uC_per_cm2": -40.0, "strain_across_the_film_percent": 0.2}, "r²SCAN+rVV10_cation_planes_from_the_bottom": {"height_A": [0.0, 2.38, 4.94, 7.49, 10.04, 12.58, 15.14, 17.65], "cations'_offset_above_their_layer's_anions_A": [null, -0.23, -0.23, -0.24, -0.23, -0.23, -0.21, null], "that_offset_in_the_bulk_A": [-0.29, -0.29, -0.29, -0.29, -0.29, -0.29, -0.29, -0.29], "states_at_the_Fermi_level_per_eV_and_cation": [0.22, 0.064, 0.0061, 0.00043, 0.00011, 0.00047, 0.0081, 0.11], "nearest_phase_of_each_pair_of_neighbouring_layers": ["polar downwards, but distorted", "polar downwards", "polar downwards", "polar downwards", "polar downwards", "polar downwards", "polar downwards"], "cations'_mean_Bader_charge_e": [1.84, 2.64, 2.68, 2.68, 2.68, 2.68, 2.68, 2.43]}, "r²SCAN+rVV10_interfaces": {"bottom": {"outermost_cations_to_the_electrode's_first_plane_A": 2.67, "that_plane's_buckling_A": 0.17, "outermost_non-metals'_heights_beyond_those_cations_A": {"O": [1.28, 1.35, 1.37, 1.48, 1.51, 1.52]}, "contacts_from_the_film_to_the_electrode": [{"pair": "O–Ti", "per_nm2": 22.5, "shortest_and_mean_A": [2.06, 2.16]}, {"pair": "Zr–Ti", "per_nm2": 25.0, "shortest_and_mean_A": [2.89, 3.33]}], "the_film_is_reconstructed_here": "Its atoms under the outermost cations lie up to 0.7 Å from the bulk's sites.", "Bader_charge_of_the_electrode's_nearer_half_e_per_nm2": 5.96, "outermost_non-metals'_mean_Bader_charges_e": {"O": -1.42}, "search": "PET-MAD relaxed 192 structures, and DFT tried 4. In J/m² over the chosen one they had 0.04, 0.00, 0.00, 0.06 in r²SCAN+rVV10, roughly, and -0.00, 0.00, 0.04, 0.44 on PET-MAD."}, "top": {"outermost_cations_to_the_electrode's_first_plane_A": 2.75, "that_plane's_buckling_A": 0.24, "outermost_non-metals'_heights_beyond_those_cations_A": {"O": [1.12, 1.15, 1.18, 1.2, 1.32, 1.34]}, "contacts_from_the_film_to_the_electrode": [{"pair": "O–W", "per_nm2": 17.5, "shortest_and_mean_A": [2.05, 2.16]}, {"pair": "Zr–W", "per_nm2": 28.8, "shortest_and_mean_A": [2.95, 3.42]}], "Bader_charge_of_the_electrode's_nearer_half_e_per_nm2": 2.78, "outermost_non-metals'_mean_Bader_charges_e": {"O": -1.26}, "search": "PET-MAD relaxed 192 structures, and DFT tried 4. In J/m² over the chosen one they had 0.00, 0.00, 0.13, 0.08 in r²SCAN+rVV10, roughly, and 0.00, 0.00, 0.08, 0.11 on PET-MAD."}}, "r²SCAN+rVV10_structure": {"formula": "O96Zr48Ti40N30W55", "cell_A": [[5.269, 0.0, 0.0], [0.0, 15.177, 0.0], [-0.883, -1.583, 41.219]], "only_these_atoms_are_printed": "those from 0.7 Å inside the outermost cations' planes to 3.7 Å outside", "atoms_x_y_z_A": "Ti 1.05 2.65 -2.76; Ti 3.80 10.30 -2.73; Ti 3.73 1.18 -2.70; Ti 1.12 11.73 -2.69; Ti 1.03 5.67 -2.66; Ti 3.65 4.14 -2.66; Ti 1.05 8.74 -2.65; Ti 3.68 7.19 -2.64; Ti 1.13 14.76 -2.59; Ti 3.66 13.33 -2.58; O 2.03 10.24 -1.52; O 4.56 2.69 -1.51; O 4.63 11.72 -1.48; O 1.92 3.95 -1.37; O 4.59 8.91 -1.35; O 2.03 13.26 -1.28; Zr 2.44 5.58 -0.13; Zr 5.08 7.24 -0.12; Zr 0.35 12.88 -0.02; Zr 2.88 15.13 0.00; Zr 0.47 2.93 0.12; Zr 3.13 9.89 0.16; Zr 0.19 0.17 17.59; Zr 0.34 5.16 17.63; Zr 2.90 12.69 17.65; Zr 2.82 2.53 17.65; Zr 0.31 10.21 17.68; Zr 2.98 7.51 17.69; O 4.52 1.82 18.77; O 2.17 5.81 18.80; O 4.74 6.72 18.83; O 1.78 0.91 18.85; O 2.08 11.03 18.96; O 4.69 12.13 18.99; W 2.46 4.22 20.30; W 0.19 2.90 20.30; W 1.24 12.47 20.32; W 4.55 8.23 20.36; W 3.81 13.70 20.36; W 3.23 1.26 20.38; W 3.97 10.83 20.39; W 1.63 9.52 20.44; W 0.89 15.04 20.44; W 4.88 5.45 20.51; W 2.09 6.95 20.54"}}, "run_times": ["r²SCAN+rVV10 relaxation of the film's bulk crystal in VASP (12 atoms): 608 s on 32 vCPUs (AMD EPYC).", "r²SCAN+rVV10, PBEsol, LDA, RPBE, TASK band edges of the film's bulk crystal in VASP (12 atoms): 92 s on 32 vCPUs (AMD EPYC).", "HSE06 band edges of the film's bulk crystal in VASP (12 atoms): 2,387 s on 32 vCPUs (AMD EPYC).", "r²SCAN+rVV10 Berry phases and PBEsol optical permittivity of the film's bulk crystal in VASP (12 atoms): 736 s on 32 vCPUs (AMD EPYC).", "r²SCAN+rVV10 relaxation of an electrode's bulk crystal in VASP, 2 runs (2 to 8 atoms): 181 to 752 s each on 16 vCPUs (AMD EPYC).", "search for an interface's structure with the learned potential PET-MAD, 4 runs (127 to 142 atoms): 561 to 892 s each on 32 vCPUs (AMD EPYC, Intel Xeon).", "first relaxation of a capacitor with the learned potential PET-MAD, 16 runs (163 to 269 atoms): 15 to 52 s each on 8 vCPUs (AMD EPYC, Intel Xeon).", "r²SCAN+rVV10 relaxation of a capacitor in VASP, with steps from PET-MAD, 22 runs (163 to 269 atoms): 1,893 to 16,169 s each on 32 vCPUs (AMD EPYC, Intel Xeon).", "search for the contact between two electrodes with the learned potential PET-MAD (125 atoms): 76 s on 32 vCPUs (Intel Xeon).", "r²SCAN+rVV10 single point of a capacitor in VASP, with Bader charges by critic2, 2 runs (269 atoms): 3,160 to 3,309 s each on 32 vCPUs (AMD EPYC, Intel Xeon).", "PBEsol, LDA, RPBE single points of a capacitor in VASP, 2 runs (269 atoms): 3,620 to 4,335 s each on 32 vCPUs (AMD EPYC, Intel Xeon).", "PBEsol single point of a capacitor in VASP, 2 runs (269 atoms): 3,532 to 4,998 s each on 32 vCPUs (AMD EPYC, Intel Xeon).", "r²SCAN+rVV10 single point of a capacitor with spin in VASP, 2 runs (269 atoms): 8,277 to 9,260 s each on 32 vCPUs (AMD EPYC, Intel Xeon).", "TASK single point of a capacitor in VASP, 2 runs (269 atoms): 3,071 to 5,318 s each on 32 vCPUs (AMD EPYC).", "r²SCAN+rVV10 band edges and Berry phase of a crystal that repeats the film's middle in VASP, 2 runs (12 atoms): 92 to 218 s each on 32 vCPUs (AMD EPYC)."]}